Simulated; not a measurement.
{"material": "Fd-3m ScNi₂(111) on Pnnm CrB₄(001)", "family": "joints between two conductors", "design": {"substrate": "CrB4", "film": "ScNi2", "fit": 1}, "method": "One abrupt interface between two stoichiometric slabs in vacuum, at 0 K, with the film strained to the substrate. Indices are on the axes of each space group's standard setting. Each crystal was relaxed beforehand in r²SCAN+rVV10 in VASP. The learned potential PET-MAD ranked its faces and endings, and with D3 chose the arrangement, and but for magnetic metals and some other magnets set the film's thinning and inner displacements and each slab's far face, which DFT holds as they are. r²SCAN+rVV10 in our DFT code (PAW, 480 eV, dipole correction) relaxed up to 6 Å on each side of the interface, and the same atoms of each slab alone, for up to three pairs of endings. The values are those of the pair with the highest work of separation less the cost of its two cuts, which is the potential's less what the bare slabs gain in DFT.", "check_against_measurements": {"summary": "The works were compared with published values for 30 pairs. The 6 pairs of solid elements, whose values rest on estimated surface energies, were 0.27 J/m² off (root mean square), but the 24 of a metal on a carbide, nitride or boride, mostly measured as liquid drops and then raised by 28% (the median by which the solid metals' calculated surface energies exceed their liquids' measured surface tensions), were 1.3 J/m² too high on average, and their differences hardly beat predicting none (1.15 against 1.26 J/m²). The work functions of 41 faces, nearly all of elements, were 0.31 eV off, and 0.11 eV too low on average. Works between other compounds, and the distance, are unchecked. About a fifth of the library was added after this comparison: most of its magnets, ordered alloys and semimetals, every crystal of over 24 atoms, and those with Pr, Nd or a noble gas.", "properties": {"work of separation": {"bar": "missed, with an error in a change of 1.18 J/m², against a bar of 0.45 and 1.44 for predicting no change", "least_change_taken_as_resolved": "1.45 J/m²"}, "contact potential": {"bar": "missed, with an error in a change of 0.41 eV, against a bar of 0.30 and 0.82 for predicting no change", "least_change_taken_as_resolved": "0.45 eV"}}}, "warnings": ["Nothing tests how far the two crystals would react in time, or whether this interface could be grown. Other faces, endings or oxygen contents can give very different values."], "substrate": {"formula": "CrB4", "space_group": "Pnnm", "lattice_lengths_A": [4.706, 5.452, 2.845], "face": "(001)", "cells_in_the_ending": 1, "outer_planes_before_relaxing": "CrB₄, CrB₄ at 1.4 Å, CrB₄ at 2.8 Å", "on_the_relaxed_bare_face": "each element's outermost atom lies at a depth of 0.0 Å for B and 0.1 Å for Cr", "bare_work_function_eV": 4.82}, "film": {"formula": "ScNi2", "space_group": "Fd-3m", "lattice_lengths_A": [6.838, 6.838, 6.838], "face": "(111)", "cells_in_the_ending": 1, "outer_planes_before_relaxing": "Ni₃, Sc at 1.5 Å, Ni at 2.0 Å, Sc at 2.5 Å", "on_the_relaxed_bare_face": "each element's outermost atom lies at a depth of 0.0 Å for Ni and 1.2 Å for Sc", "note": "The lattice lengths are the unstrained crystal's, and the bare levels the strained film's.", "bare_work_function_eV": 4.85}, "fit": "4 cells of ScNi₂(111) on 3 of CrB₄(001), with [10-1] along [100], in 77.0 Å² and 177 atoms; the film is strained by −2.4% and −2.7% in the plane and +1.9% along its normal", "values": {"work_of_separation_J_per_m2": 4.53, "shortest_distance_across_A": 1.97, "contact_potential_eV": 0.03}, "standard_errors": {}, "definitions": {"work_of_separation_J_per_m2": "The energy to part the interface into two relaxed slabs, with the film still strained.", "shortest_distance_across_A": "The shortest distance between an atom of the substrate and one of the film.", "contact_potential_eV": "The film's work function less the substrate's, on the bare faces that join."}, "search": ["the learned potential PET-MAD, with D3's dispersion, relaxed 30 placings of 3 pairs of endings, and has a work of separation of 4.55 J/m² for this one", "CrB₄ ends, before relaxing and in one cell of its face, in CrB₄, CrB₄ at 1.4 Å, CrB₄ at 2.8 Å", "ScNi₂ ends, before relaxing and in one cell of its face, in Ni₃, Sc at 1.5 Å, Ni at 2.0 Å, Sc at 2.5 Å"], "other_endings": ["in the same DFT with ScNi₂ ending in Sc, Ni at 0.5 Å, Sc at 1.0 Å, Ni₃ at 2.5 Å, which ranks 0.19 J/m² behind: contact potential −1.15 eV and work of separation 4.35 J/m², with a bare work function of 3.67 eV for ScNi₂ and Ni–B nearest across (its joined cell's furthest atom, of Sc, moved 1.59 Å; less sure, for a rearranged joined cell and the start of a reaction or of mixing)"], "bonding": "shortest distance across 1.97 Å (Ni–B, the film's atom first); contacts within 1.17 times their covalent radii and 0.7 Å of both atoms' shortest: Ni–B 31.2 per nm² at 1.97–2.37 Å, Ni–Cr 10.4 per nm² at 2.28–2.62 Å, Sc–B 1.3 per nm² at 2.93 Å, Sc–Cr 1.3 per nm² at 3.11 Å", "structure": {"cell_A": [[4.706, 0.0, 0.0], [0.0, 16.355, 0.0], [0.0, 0.0, 34.56]], "symbols": "Cr B B B B Cr B B B B Cr B B B B Cr B B B B Cr B B B B Cr B B B B Cr B B B B Cr B B B B Cr B B B B Cr B B B B Cr B B B B Cr B B B B Cr B B B B Cr B B B B Cr B B B B Cr B B B B Cr B B B B Cr B B B B Cr B B B B Cr B B B B Cr B B B B Sc Ni Sc Ni Ni Ni Sc Ni Sc Ni Ni Ni Sc Ni Sc Ni Ni Ni Sc Ni Sc Ni Ni Ni Sc Ni Sc Ni Ni Ni Sc Ni Sc Ni Ni Ni Sc Ni Sc Ni Ni Ni Sc Ni Sc Ni Ni Ni Sc Ni Sc Ni Ni Ni Sc Ni Sc Ni Ni Ni Sc Ni Sc Ni Ni Ni Sc Ni Sc Ni Ni Ni", "substrate_atoms": 105, "positions_from_the_learned_potential_A": [[0.0, 0.0, 7.0], [4.06, 3.37, 7.06], [0.65, 2.09, 7.05], [3.71, 1.75, 6.98], [1.0, 3.7, 6.97], [2.35, 2.73, 8.31], [1.62, 4.74, 8.23], [3.08, 0.71, 8.22], [1.28, 0.98, 8.25], [3.42, 4.47, 8.25], [0.0, 0.0, 9.71], [3.95, 3.43, 9.7], [0.76, 2.02, 9.7], [3.63, 1.73, 9.7], [1.08, 3.72, 9.7], [2.35, 2.73, 11.11], [1.59, 4.73, 11.11], [3.12, 0.72, 11.11], [1.29, 0.98, 11.11], [3.41, 4.47, 11.11], [4.69, 16.35, 12.5], [3.92, 3.44, 12.52], [0.75, 2.01, 12.5], [3.62, 1.74, 12.51], [1.07, 3.72, 12.51], [2.32, 2.71, 13.9], [1.6, 4.71, 13.97], [3.07, 0.72, 13.93], [1.23, 0.98, 13.93], [3.41, 4.46, 13.97], [4.68, 0.02, 15.28], [3.98, 3.4, 15.27], [0.56, 2.04, 15.18], [3.5, 1.7, 15.33], [1.05, 3.67, 15.3], [0.0, 5.45, 7.0], [4.06, 8.82, 7.06], [0.65, 7.54, 7.05], [3.71, 7.2, 6.98], [1.0, 9.16, 6.97], [2.35, 8.18, 8.31], [1.62, 10.19, 8.23], [3.08, 6.16, 8.22], [1.28, 6.43, 8.25], [3.42, 9.92, 8.25], [0.0, 5.45, 9.71], [3.95, 8.88, 9.7], [0.76, 7.47, 9.7], [3.63, 7.19, 9.7], [1.08, 9.17, 9.7], [2.35, 8.18, 11.11], [1.59, 10.19, 11.11], [3.12, 6.17, 11.11], [1.29, 6.43, 11.11], [3.41, 9.92, 11.11], [0.01, 5.45, 12.52], [3.94, 8.9, 12.53], [0.8, 7.46, 12.53], [3.65, 7.19, 12.52], [1.09, 9.16, 12.54], [2.39, 8.17, 13.92], [1.61, 10.17, 13.99], [3.16, 6.17, 13.96], [1.33, 6.42, 13.96], [3.43, 9.93, 13.97], [0.03, 5.44, 15.22], [4.02, 8.9, 15.35], [0.83, 7.42, 15.36], [3.72, 7.18, 15.34], [1.12, 9.15, 15.41], [0.0, 10.9, 7.0], [4.06, 14.27, 7.06], [0.65, 12.99, 7.05], [3.71, 12.65, 6.98], [1.0, 14.61, 6.97], [2.35, 13.63, 8.31], [1.62, 15.64, 8.23], [3.08, 11.61, 8.22], [1.28, 11.88, 8.25], [3.42, 15.37, 8.25], [0.0, 10.9, 9.71], [3.95, 14.33, 9.7], [0.76, 12.92, 9.7], [3.63, 12.64, 9.7], [1.08, 14.62, 9.7], [2.35, 13.63, 11.11], [1.59, 15.64, 11.11], [3.12, 11.62, 11.11], [1.29, 11.89, 11.11], [3.41, 15.37, 11.11], [0.01, 10.91, 12.53], [3.92, 14.35, 12.51], [0.78, 12.9, 12.52], [3.63, 12.64, 12.54], [1.06, 14.62, 12.52], [2.34, 13.65, 13.93], [1.56, 15.66, 13.95], [3.15, 11.65, 14.02], [1.33, 11.87, 13.96], [3.38, 15.4, 13.91], [0.04, 10.91, 15.24], [3.86, 14.42, 15.24], [0.79, 12.91, 15.3], [3.68, 12.69, 15.45], [0.95, 14.63, 15.26], [2.83, 12.27, 27.59], [2.82, 9.54, 27.02], [0.47, 10.9, 26.43], [1.64, 8.85, 25.04], [4.0, 8.85, 25.03], [2.82, 10.9, 25.04], [0.47, 10.9, 23.51], [2.82, 12.26, 23.02], [2.82, 9.54, 22.49], [1.64, 11.57, 21.05], [3.98, 11.57, 21.07], [0.44, 9.52, 21.06], [2.71, 9.49, 19.56], [0.4, 10.88, 19.13], [2.8, 12.23, 18.37], [3.84, 10.12, 17.22], [1.52, 10.22, 17.14], [2.53, 8.17, 16.62], [0.47, 8.18, 27.59], [0.47, 5.45, 27.02], [2.83, 6.81, 26.43], [3.99, 4.76, 25.04], [1.65, 4.76, 25.03], [0.47, 6.81, 25.04], [2.82, 6.81, 23.51], [0.47, 8.17, 23.02], [0.47, 5.45, 22.49], [3.96, 7.5, 21.03], [1.6, 7.48, 21.07], [2.81, 5.45, 21.01], [0.42, 5.46, 19.52], [2.68, 6.89, 19.07], [0.33, 8.15, 18.19], [1.46, 6.15, 17.08], [3.79, 6.14, 17.18], [0.37, 4.09, 17.17], [2.83, 4.09, 27.59], [2.82, 1.36, 27.02], [0.47, 2.72, 26.43], [1.64, 0.67, 25.04], [4.0, 0.68, 25.03], [2.82, 2.73, 25.04], [0.47, 2.72, 23.51], [2.82, 4.08, 23.02], [2.82, 1.36, 22.49], [1.69, 3.4, 21.04], [4.03, 3.41, 21.02], [0.51, 1.35, 21.05], [2.96, 1.36, 19.48], [0.59, 2.7, 19.09], [2.76, 4.08, 18.25], [4.22, 1.92, 17.14], [1.91, 2.15, 16.67], [2.91, 16.29, 16.94], [0.47, 0.0, 27.59], [0.47, 13.62, 27.02], [2.83, 14.99, 26.43], [3.99, 12.94, 25.04], [1.65, 12.94, 25.03], [0.47, 14.99, 25.04], [2.82, 14.99, 23.51], [0.47, 16.35, 23.02], [0.47, 13.63, 22.49], [4.02, 15.67, 20.99], [1.68, 15.67, 20.97], [2.84, 13.62, 21.0], [0.5, 13.64, 19.58], [2.9, 14.92, 18.92], [0.66, 0.05, 18.3], [2.29, 13.91, 16.55], [4.59, 14.5, 17.1], [0.37, 12.23, 17.19]], "relaxed_positions_A": [[0.0, 0.0, 7.0], [4.06, 3.37, 7.06], [0.65, 2.09, 7.05], [3.71, 1.75, 6.98], [1.0, 3.7, 6.97], [2.35, 2.73, 8.31], [1.62, 4.74, 8.23], [3.08, 0.71, 8.22], [1.28, 0.98, 8.25], [3.42, 4.47, 8.25], [0.0, 0.0, 9.71], [3.95, 3.43, 9.7], [0.76, 2.02, 9.7], [3.63, 1.73, 9.7], [1.08, 3.72, 9.7], [2.35, 2.73, 11.11], [1.59, 4.73, 11.11], [3.12, 0.72, 11.11], [1.29, 0.98, 11.11], [3.41, 4.47, 11.11], [4.69, 16.36, 12.51], [3.93, 3.44, 12.53], [0.75, 2.01, 12.51], [3.62, 1.74, 12.52], [1.06, 3.72, 12.53], [2.33, 2.71, 13.92], [1.6, 4.73, 13.98], [3.07, 0.7, 13.94], [1.23, 0.98, 13.93], [3.41, 4.45, 13.98], [4.68, 0.03, 15.29], [3.98, 3.39, 15.3], [0.57, 2.04, 15.22], [3.49, 1.69, 15.34], [1.05, 3.68, 15.34], [0.0, 5.45, 7.0], [4.06, 8.82, 7.06], [0.65, 7.54, 7.05], [3.71, 7.2, 6.98], [1.0, 9.16, 6.97], [2.35, 8.18, 8.31], [1.62, 10.19, 8.23], [3.08, 6.16, 8.22], [1.28, 6.43, 8.25], [3.42, 9.92, 8.25], [0.0, 5.45, 9.71], [3.95, 8.88, 9.7], [0.76, 7.47, 9.7], [3.63, 7.19, 9.7], [1.08, 9.17, 9.7], [2.35, 8.18, 11.11], [1.59, 10.19, 11.11], [3.12, 6.17, 11.11], [1.29, 6.43, 11.11], [3.41, 9.92, 11.11], [0.01, 5.45, 12.51], [3.94, 8.9, 12.54], [0.79, 7.46, 12.54], [3.65, 7.19, 12.54], [1.08, 9.16, 12.55], [2.38, 8.17, 13.93], [1.62, 10.18, 14.01], [3.14, 6.16, 13.98], [1.32, 6.43, 13.97], [3.44, 9.92, 13.98], [0.02, 5.43, 15.24], [4.03, 8.89, 15.37], [0.81, 7.44, 15.38], [3.71, 7.17, 15.37], [1.11, 9.15, 15.44], [0.0, 10.9, 7.0], [4.06, 14.27, 7.06], [0.65, 12.99, 7.05], [3.71, 12.65, 6.98], [1.0, 14.61, 6.97], [2.35, 13.63, 8.31], [1.62, 15.64, 8.23], [3.08, 11.61, 8.22], [1.28, 11.88, 8.25], [3.42, 15.37, 8.25], [0.0, 10.9, 9.71], [3.95, 14.33, 9.7], [0.76, 12.92, 9.7], [3.63, 12.64, 9.7], [1.08, 14.62, 9.7], [2.35, 13.63, 11.11], [1.59, 15.64, 11.11], [3.12, 11.62, 11.11], [1.29, 11.89, 11.11], [3.41, 15.37, 11.11], [0.01, 10.91, 12.52], [3.93, 14.35, 12.52], [0.77, 12.9, 12.53], [3.63, 12.64, 12.55], [1.05, 14.61, 12.53], [2.34, 13.64, 13.92], [1.57, 15.66, 13.95], [3.12, 11.63, 14.03], [1.3, 11.88, 13.98], [3.39, 15.39, 13.92], [0.02, 10.91, 15.27], [3.89, 14.37, 15.24], [0.75, 12.95, 15.33], [3.64, 12.66, 15.47], [0.98, 14.65, 15.29], [2.83, 12.26, 27.63], [2.83, 9.53, 27.06], [0.48, 10.89, 26.47], [1.65, 8.85, 25.08], [4.01, 8.85, 25.08], [2.83, 10.9, 25.08], [0.47, 10.9, 23.55], [2.83, 12.26, 23.06], [2.83, 9.53, 22.53], [1.64, 11.58, 21.08], [3.98, 11.56, 21.09], [0.45, 9.51, 21.09], [2.72, 9.47, 19.59], [0.41, 10.87, 19.15], [2.82, 12.21, 18.39], [3.86, 10.15, 17.24], [1.56, 10.26, 17.15], [2.55, 8.18, 16.65], [0.48, 8.17, 27.63], [0.48, 5.44, 27.06], [2.83, 6.8, 26.47], [4.0, 4.76, 25.08], [1.65, 4.76, 25.08], [0.47, 6.81, 25.08], [2.83, 6.81, 23.55], [0.47, 8.17, 23.06], [0.47, 5.44, 22.53], [3.97, 7.5, 21.04], [1.61, 7.48, 21.1], [2.82, 5.45, 21.02], [0.43, 5.47, 19.55], [2.68, 6.9, 19.07], [0.34, 8.18, 18.17], [1.5, 6.13, 17.09], [3.84, 6.17, 17.23], [0.38, 4.1, 17.2], [2.83, 4.09, 27.63], [2.83, 1.35, 27.06], [0.48, 2.72, 26.47], [1.65, 0.67, 25.08], [4.01, 0.67, 25.08], [2.83, 2.72, 25.08], [0.47, 2.72, 23.55], [2.83, 4.08, 23.06], [2.83, 1.35, 22.53], [1.7, 3.39, 21.07], [4.04, 3.41, 21.05], [0.52, 1.34, 21.06], [2.98, 1.37, 19.51], [0.59, 2.71, 19.1], [2.77, 4.08, 18.24], [4.25, 1.92, 17.15], [1.92, 2.16, 16.7], [2.93, 16.29, 17.01], [0.48, -0.0, 27.63], [0.48, 13.62, 27.06], [2.83, 14.98, 26.47], [4.0, 12.93, 25.08], [1.65, 12.94, 25.08], [0.47, 14.99, 25.08], [2.83, 14.98, 23.55], [0.47, 16.34, 23.06], [0.47, 13.62, 22.53], [4.03, 15.66, 21.02], [1.69, 15.67, 21.0], [2.84, 13.61, 21.04], [0.51, 13.64, 19.61], [2.91, 14.91, 18.95], [0.7, 0.06, 18.32], [2.29, 13.93, 16.59], [4.61, 14.52, 17.14], [0.41, 12.26, 17.23]], "largest_force_eV_per_A": 0.021}, "run_times": ["structure search with the learned potential PET-MAD and D3 (177 atoms): 642 s on 16 vCPUs (AMD EPYC).", "r²SCAN+rVV10 relaxation of a slab in our DFT code, 5 runs (72 to 177 atoms): 88 to 737 s each on 16 vCPUs (AMD EPYC, Intel Xeon).", "r²SCAN+rVV10 single point of a slab in our DFT code, 5 runs (72 to 177 atoms): 34 to 387 s each on 16 vCPUs (AMD EPYC, Intel Xeon)."]}